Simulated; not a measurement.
{"material": "amorphous Ge₂₅Sb₂₅Se₅₀", "nominal_atomic_percent": {"Ge": 25.0, "Sb": 25.0, "Se": 50.0}, "how_its_cells_were_made": "A learned potential (a NEP) cooled 6 melts of about 96 atoms (starting temperature 1200 K) at 0.7 K/ps, under 0.3 GPa, and another, PET-MAD, annealed them. VASP, in r²SCAN+rVV10 without spin, then relaxed each glass's atoms and volume at 0 K. The melts were cooled under a load, which was chosen to bring six trial glasses near their measured densities. So fast a quench leaves more disorder than a real glass has, and the composition may really crystallise or unmix.", "cell": "Number 2 of 6. One cell's values scatter about the glass's.", "atoms_in_the_cell": {"Ge": 24, "Sb": 24, "Se": 48}, "structure": {"method": "A learned potential's quench, last relaxed in r²SCAN+rVV10 by our DFT code.", "cubic_cell_side_angstrom": 13.973, "positions_angstrom": {"Ge": [[13.33, 7.19, 9.91], [4.2, 10.64, 12.53], [12.62, 8.0, 6.31], [7.74, 9.79, 12.32], [13.8, 1.64, 1.59], [3.74, 4.78, 2.07], [10.9, 1.8, 13.33], [12.45, 13.8, 11.21], [5.63, 12.72, 5.48], [2.6, 0.92, 7.83], [2.69, 0.19, 0.67], [9.32, 9.35, 9.01], [1.77, 6.7, 10.17], [2.67, 7.88, 6.71], [0.98, 1.53, 3.9], [1.27, 6.84, 3.94], [3.86, 4.03, 8.89], [12.55, 12.2, 13.15], [9.36, 5.27, 6.18], [0.28, 6.31, 13.48], [12.0, 2.05, 6.54], [7.7, 3.53, 6.87], [13.25, 13.79, 8.84], [10.79, 9.59, 5.63]], "Sb": [[7.23, 3.12, 0.4], [12.2, 10.47, 3.5], [5.17, 13.31, 1.46], [4.48, 8.99, 5.1], [0.76, 11.07, 4.87], [5.27, 7.49, 0.85], [13.33, 2.62, 8.79], [4.64, 2.87, 5.16], [5.93, 11.0, 8.94], [7.08, 2.2, 9.22], [6.96, 13.29, 13.17], [10.0, 2.37, 9.6], [9.85, 11.9, 6.69], [8.46, 11.36, 2.38], [10.52, 12.8, 3.92], [8.6, 8.18, 4.85], [10.28, 2.65, 3.14], [11.29, 8.5, 12.64], [6.95, 6.46, 8.95], [10.16, 5.59, 0.46], [9.67, 8.75, 2.19], [1.75, 10.21, 11.57], [2.29, 9.21, 3.2], [0.74, 10.97, 0.12]], "Se": [[10.5, 10.97, 13.27], [1.75, 2.34, 0.23], [1.58, 13.33, 2.7], [12.09, 3.58, 1.41], [12.33, 11.91, 7.61], [5.09, 6.29, 3.27], [12.86, 7.11, 4.1], [1.5, 12.92, 8.54], [8.94, 4.85, 2.65], [4.42, 10.89, 0.97], [1.69, 13.12, 12.75], [0.63, 9.33, 6.97], [12.7, 6.17, 7.84], [12.08, 13.85, 0.91], [10.01, 0.21, 11.19], [13.27, 8.37, 0.51], [4.39, 5.23, 13.8], [6.66, 13.15, 7.67], [1.38, 5.04, 2.38], [9.47, 5.78, 8.64], [6.15, 1.7, 12.48], [13.02, 0.45, 5.02], [2.07, 4.42, 10.59], [2.03, 5.76, 5.93], [8.66, 1.17, 1.3], [12.55, 9.38, 10.47], [9.05, 4.1, 12.66], [5.5, 8.75, 11.84], [13.03, 2.02, 11.88], [5.04, 12.62, 11.48], [3.89, 1.61, 9.63], [3.51, 7.76, 8.93], [2.18, 7.68, 12.32], [1.32, 2.73, 7.03], [3.94, 11.14, 6.45], [8.81, 7.91, 11.05], [3.58, 0.46, 5.64], [4.37, 2.54, 2.6], [11.52, 4.07, 5.35], [7.92, 7.49, 0.54], [9.87, 1.13, 7.26], [7.21, 9.06, 7.53], [6.15, 5.44, 6.66], [7.07, 2.09, 5.02], [12.52, 5.76, 11.59], [7.38, 10.61, 4.66], [6.04, 4.29, 10.41], [8.2, 11.29, 10.25]]}}, "density": {"method": "The volume that VASP's r²SCAN+rVV10 gave after the learned potential's quench.", "known_error": "It was about 4% under the measured density in 32 chalcogenide glasses and films.", "g_per_cm3": 5.15}, "thermal_conductivity": {"method": "Calculated by the harmonic theory of Allen and Feldman, in r²SCAN+rVV10 without spin, by our plane-wave PAW DFT code. That relaxed the cell's atoms again at its volume, to 0.003 eV/Å, and found its force constants by perturbation theory, at 300 eV and Γ. They were interpolated to 4×4×4 wavevectors, with the long-ranged forces of the Born charges. A mode's diffusivity sums its couplings to the others by the heat flux, and we gave that sum's delta function a Gaussian's standard deviation of 0.38 meV, which is four spacings of the lower half of the modes. The modes have Bose–Einstein statistics, and the structure is frozen at every temperature. Anharmonicity, the long free paths of sound waves, any electrons' heat and a film's interfaces are left out.", "known_error": "It usually reads low, and it failed its check on changes. For about 35 chalcogenide glasses and films at room temperature, it gave a median of about 0.75 of the measured value, and 0.6 to 1.15 for eight in ten. Most bulk selenides read about 0.7, as did Ge₂Sb₂Te₅, the best-measured film, while one laboratory's films and two Te-rich glasses mostly read high. It followed the changes among bulk Ge–Ga–Se glasses, but among like tellurides it did worse than assuming none. Other temperatures are unchecked, and many such glasses soften or crystallise below 600 K.", "at_300_k_w_per_m_k": 0.17, "along_x_y_and_z_at_300_k_w_per_m_k": [0.19, 0.164, 0.157], "by_temperature_w_per_m_k": {"100 K": 0.153, "150 K": 0.163, "200 K": 0.167, "250 K": 0.169, "300 K": 0.17, "400 K": 0.171, "500 K": 0.172, "600 K": 0.172}}, "dielectric_response": {"method": "Perturbation theory in r²SCAN+rVV10 by our DFT code, on one shifted k-point, with the ions' part from the harmonic modes at Γ. One soft mode can dominate that part in a cell.", "known_error": "These weren't checked against measurements, and defect levels in a quenched cell's gap can inflate them. In 99 chalcogenide cells the electronic constant was a median 6% above that of a method in VASP, and the static one 9%. In this cell, the program warned that the k-points may be too few for this response.", "electronic_dielectric_constant": 12.5, "static_dielectric_constant": 27.4, "mean_born_charges_e": {"Ge": 2.15, "Sb": 2.12, "Se": -2.13}}, "run_times": ["r²SCAN+rVV10 relaxation, perturbation theory with a field and Allen–Feldman sums in our DFT code (96 atoms): 894 s on 16 vCPUs (AMD EPYC)."]}